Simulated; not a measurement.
{"formula": "NiRu2Pt", "space_group": "Pmm2", "property": "plasma frequency and Fermi velocity", "method": {"name": "r²SCAN", "program": "The DFT code and BoltzTraP2 26.3.1", "known_error": "In our tests on 28 metals, its plasma frequencies missed the measured ones by 13% in the median and were mostly too high, most of all in the magnets Fe and FeSn, at 1.7 and 2.6 times the measured."}, "notes": ["BoltzTraP2 interpolated the bands from 2210 irreducible k-points. The sums over the Fermi surface are at 300 K, without spin–orbit coupling. The plasma frequency is Drude's, unscreened. All electrons are taken to have one mean free path λ, which isn't calculated. Correlations that make electrons heavier are left out.", "These are the figures of the magnetic order that is given, and can change much with that order."], "caution": "The crystal's structure or ground state is in some doubt; see the notes after the results.", "structure": {"cell": {"a": 2.684, "b": 3.706, "c": 5.338}, "sites": [["Ni", "1a", 0, 0, 0], ["Ru", "1a", 0, 0, 0.4764], ["Ru", "1d", 0.5, 0.5, 0.2471], ["Pt", "1d", 0.5, 0.5, 0.756]], "relaxed_in": "r²SCAN", "starting_structure": "a calculated one from the Alexandria database"}, "values": {"plasma_frequency_eV": 5.58, "rms_fermi_velocity_1e5_m_per_s": 4.25, "resistivity_times_mean_free_path_1e-16_ohm_m2": 7.18, "lowest_plasma_frequency_eV": 4.29, "highest_plasma_frequency_eV": 6.68, "resistivity_times_mean_free_path_along_best_axis_1e-16_ohm_m2": 4.69, "resistivity_times_mean_free_path_along_worst_axis_1e-16_ohm_m2": 11.9}, "ground_state": {"method": "r²SCAN", "program": "dft", "energy_above_hull_meV_per_atom": 90, "magnetic_order": "antiferromagnetic", "kind_of_order_is_decided_in_this_method": false}, "notes_on_the_results": {"notes": ["The plasma frequency is 6.68 eV along a, 5.52 along c and 4.29 along b, with a root mean square of 5.58. On their own k-mesh, these sums have 0.87 states per eV and atom at the Fermi level.", "The resistivity times λ is 4.69 × 10⁻¹⁶ Ω m² along a, 8.31 along c and 11.9 along b, with a harmonic mean of 7.18.", "The remaining notes are on the crystal's structure and ground state.", "The magnetic order is undecided, since the lowest states are too close to rank with confidence. DFT often gives a metal weak moments that the real one lacks, so this one's may not be real."]}, "run_times": {"this_property": ["r²SCAN single point with band energies, 11 runs (8 atoms, 2,000 k-points, spin-polarised): from 28 s (bands at 422 k-points) to 2.0 min (bands at 320 k-points) on 16 vCPUs, summing to 15 min.", "BoltzTraP2, band interpolation and Boltzmann transport, 4 runs (8 atoms, 24 bands): from 8 s (130 irreducible k-points) to 56 s (2,210 irreducible k-points) on 4 vCPUs (Intel Xeon), summing to 90 s.", "Together these used 4.0 vCPU-hours."]}}